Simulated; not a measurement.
{"formula": "Ta5Mn6Al", "space_group": "Immm", "property": "electric field gradients and quadrupole couplings", "method": {"name": "r²SCAN", "program": "dft", "known_error": "In our tests on 74 crystals, none a known magnet or with a U, 83 quadrupole couplings lay typically 10% from the measured ones, but small ones can be far off, and in four salts with nearly degenerate d orbitals Fe's Mössbauer splittings were mostly 1.6 to 3 times too large."}, "notes": ["The gradients are for atoms at rest. Vzz is the tensor's principal value of largest size. A coupling is the size of eQVzz/h, for the isotope's tabulated quadrupole moment Q (Stone, IAEA, INDC(NDS)-0833, 2021). A site's number counts its element's sites in the structure's order.", "Spin–orbit coupling is left out, which can move the gradients at and beside Ta. In our tests it moved some heavy elements' by next to nothing, and Bi's in Bi₂Se₃ by over half.", "The gradients are those of the magnetic state, whose order, uneven filling of the orbitals or slight distortion can give a site a gradient or an asymmetry that the structure's symmetry forbids. Where it makes a site's atoms differ, the largest is given. An NQR line leaves out the hyperfine field of that order, which would split it.", "The remaining notes are on the crystal's structure and ground state.", "r²SCAN can give a metal moments that are too large, or that the real one lacks, and can choose the wrong order."], "caution": "Some of these results are doubtful; see the notes after them.", "structure": {"cell": {"a": 4.274, "b": 6.053, "c": 12.856}, "sites": [["Ta", "2a", 0, 0, 0], ["Ta", "4i", 0, 0, 0.3399], ["Ta", "4j", 0.5, 0, 0.1693], ["Mn", "4h", 0, 0.2564, 0.5], ["Mn", "8l", 0, 0.248, 0.1675], ["Al", "2d", 0.5, 0, 0.5]], "relaxed_in": "r²SCAN", "starting_structure": "a guess, made by putting other elements into another crystal's structure, and relaxing or resizing it with learned potentials"}, "values": {"sites": {"Ta1": {"Vzz_1e21_V_per_m2": 17.0, "asymmetry": 0.18, "isotope": "181Ta", "quadrupole_coupling_size_MHz": 1306, "highest_NQR_line_MHz": 279}, "Ta2": {"Vzz_1e21_V_per_m2": -5.1, "asymmetry": 0.36, "isotope": "181Ta", "quadrupole_coupling_size_MHz": 391, "highest_NQR_line_MHz": 82.7}, "Ta3": {"Vzz_1e21_V_per_m2": -1.27, "asymmetry": 0.79, "isotope": "181Ta", "quadrupole_coupling_size_MHz": 97.4, "highest_NQR_line_MHz": 19.5}, "Mn1": {"Vzz_1e21_V_per_m2": -1.83, "asymmetry": 0.03, "isotope": "55Mn", "quadrupole_coupling_size_MHz": 14.6, "highest_NQR_line_MHz": 4.39}, "Mn2": {"Vzz_1e21_V_per_m2": 0.77, "asymmetry": 0.87, "isotope": "55Mn", "quadrupole_coupling_size_MHz": 6.16, "highest_NQR_line_MHz": 1.66}, "Al": {"Vzz_1e21_V_per_m2": 0.3, "asymmetry": 0.09, "Vzz_axis": "along b", "isotope": "27Al", "quadrupole_coupling_size_MHz": 1.05, "highest_NQR_line_MHz": 0.314}}}, "ground_state": {"method": "r²SCAN", "program": "dft", "energy_above_hull_meV_per_atom": 55, "magnetic_order": "ferromagnetic"}, "notes_on_the_results": {"notes": ["By Löwdin's projections, Al's p orbital along the axis of Vzz holds 0.89 electrons, and the two across it 0.91 each on average. These counts move charge from anions to cations, so they compare only between sites with like neighbours, and to about 0.03 electron. In our tests an imbalance of under 0.2 electron followed the gradient poorly.", "At Ta1, Ta2, Ta3, Mn1 and Mn2, a coarser mesh of k-points may change the gradient by up to a quarter, or by 0.04 × 10²¹ V/m² where it is small.", "Where the asymmetry is near 1, Vzz's sign and axis say little."]}, "run_times": {"this_property": ["r²SCAN single point with electric field gradients, 2 runs (12 atoms, spin-polarised): 37 s (540 k-points) and 79 s (1,125 k-points) on 16 vCPUs (AMD EPYC).", "r²SCAN single point (12 atoms, 540 k-points, spin-polarised): 41 s on 16 vCPUs (AMD EPYC).", "Together these used 42 vCPU-minutes."]}}